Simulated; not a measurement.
{"formula": "ZrNiP", "space_group": "P6_3/mmc", "property": "relaxed structure and formation energy", "method": {"name": "r²SCAN", "program": "dft", "known_error": "On compounds other than oxides and halides in our tests, it missed measured formation enthalpies by 0.06 eV per atom and volumes by 1.6% on average. Its competing phases and elements may have used any of our builds. Put on one zero, their energies agreed within 0.13 meV per atom in nine of ten, but about one magnetic run in fifty ended in another state."}, "notes": ["A learned potential took the relaxation's first steps, and DFT finished it. No distortion of lower symmetry was looked for, except any that an order of spins or orbitals brings, so the crystal may be unstable against one.", "The hull is built from a list of measured and predicted phases of these elements, in the same method. Most of those were relaxed by a learned potential and then loosely by DFT, which in a few left the potential's cell as it was.", "In our tests the cohesive energies of 22 transition metals missed by 0.4 eV per atom on average, and a compound carries its elements' errors in proportion.", "The states at the Fermi level are averaged over about 0.1 eV.", "The formation energy is relative to ω-Zr (lower in r²SCAN than its usual form), ferromagnetic fcc Ni and black P (measured enthalpies usually start from red P or else from white P, which lies higher)."], "values": {"formation_energy_eV_per_atom": -1.253, "energy_above_hull_meV_per_atom": 0, "cohesive_energy_eV_per_atom": 5.83, "band_gap_eV": 0.0, "states_at_fermi_level_per_eV_per_atom": 0.56, "unenhanced_sommerfeld_coefficient_mJ_per_K2_per_mol_of_atoms": 1.32, "density_g_per_cm3": 6.8, "volume_Å3_per_atom": 14.72, "magnetic_order": "none", "dimensions_of_bonding": 3, "is_polar": false, "nearest_neighbours_Å": {"Ni–P": 2.15, "Zr–P": 2.83}, "neighbours": {"Zr": "6 P at 2.83 Å and 6 Ni at 2.83 Å [ZrP₆ octahedron, angles 82 to 98°]", "Ni": "3 P at 2.15 Å and 6 Zr at 2.83 Å [NiP₃ trigonal plane]", "P": "3 Ni at 2.15 Å and 6 Zr at 2.83 Å"}, "shortest_distances_of_other_pairs_Å": {"Zr–Zr": 3.67, "Ni–Ni": 3.73}, "lowest_mixture_of_other_formulas": [{"formula": "Zr2NiP2", "space_group": "P6_3/mmc", "share_of_atoms": 0.625, "formation_energy_eV_per_atom": -1.42, "structure_is_from": "the Materials Project"}, {"formula": "Zr3Ni7P4", "space_group": "C2/m", "share_of_atoms": 0.292, "formation_energy_eV_per_atom": -0.968, "structure_is_by_analogy": true}, {"formula": "ZrNi3", "space_group": "P6_3/mmc", "share_of_atoms": 0.083, "formation_energy_eV_per_atom": -0.441, "structure_is_from": "the Materials Project"}], "energy_above_that_mixture_meV_per_atom": -46}, "structure": {"cell": {"a": 3.729, "c": 7.336}, "sites": [["Zr", "2a", 0, 0, 0], ["Ni", "2c", "1/3", "2/3", 0.25], ["P", "2d", "1/3", "2/3", 0.75]], "relaxed_in": "r²SCAN", "before_relaxation": {"source": "a calculated one from the Alexandria database", "space_group": "P6_3/mmc", "cell": {"a": 3.763, "c": 7.316}, "sites": [["Zr", "2a", 0, 0, 0], ["Ni", "2c", "1/3", "2/3", 0.25], ["P", "2d", "1/3", "2/3", 0.75]]}}, "notes_on_the_results": {"notes": ["Through its 6 P, Zr shares faces with 2 Zr, edges with 6 Zr and 6 Ni, and corners with 12 Zr (Zr–P–Zr 135°) and 6 Ni. Through its 3 P, Ni shares edges with 6 Zr, and corners with 6 Zr and 6 Ni (Ni–P–Ni 120°).", "Another structure of this formula, one from Alexandria in space group P-6m2, lies 2 meV per atom above the crystal, which counts as a tie, and has nearly the same volume.", "The relaxed crystal is itself among the listed phases, one from our own calculations.", "No lower state came from starting with parallel or opposed spins."]}, "run_times": {"relaxation_and_ground_state": ["The learned potential PET-OMat, first guess at the structure, which DFT may not use (6 atoms): 8 s on 4 vCPUs (AMD EPYC).", "r²SCAN single point, 9 runs: from 6 s (6 atoms, 500 k-points, light settings) to 20 s (12 atoms, 300 k-points, spin-polarised, light settings) on 4 vCPUs (AMD EPYC), summing to 84 s.", "r²SCAN single point, 2 runs (12 atoms, 250 k-points, spin-polarised, light settings): 10 s each on 16 vCPUs (AMD EPYC).", "r²SCAN relaxation (6 atoms, 500 k-points, 5 steps): 10 s on 4 vCPUs (AMD EPYC).", "r²SCAN single point with band energies (6 atoms, 726 k-points, bands at 196 k-points): 10 s on 4 vCPUs (AMD EPYC).", "Together these used 13 vCPU-minutes."]}}